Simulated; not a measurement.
{"formula": "NdMnSi", "space_group": "P4/nmm", "property": "magnetic moments under pressure", "method": {"name": "r²SCAN, from cells of slightly less and more volume with the shape and atoms relaxed, at 0 K", "program": "our DFT code", "known_error": "In our tests of r²SCAN on three strongly magnetic metals, the net moment's fall with pressure was within 12% of the measured one in two of them, but three times too small in YFe₂, and in 29 crystals whose d ln m/d ln V was 1 or more, another meta-GGA found no magnetic order in half, and typically differed by a factor of two in the rest; none of those tests used our PAW files with 4f in the core."}, "notes": ["r²SCAN can give V, Cr or Mn moments that are too large, or that the real metal lacks, and may then make it far too soft. In one test, on ten metals in which a third or more of the atoms were of those elements and had at least 1 μB, three bulk moduli were 24 to 43% below the measured ones, and the rest within 18%.", "The remaining notes are on the crystal's structure and ground state.", "Nd is calculated as trivalent, with its 4f electrons held in the core, so their moment and levels are left out. Its PAW file is pslibrary's, regenerated with an added f projector that was set by agreement with VASP.", "r²SCAN can give a metal moments that are too large, or that the real one lacks, and can choose the wrong order.", "r²SCAN's large moments on Mn made several metals' volumes over 5% too large in our tests."], "values": {"log_moment_slope_with_log_volume": 0.56, "hydrostatic_bulk_modulus_GPa": 74.9}, "structure": {"origin_choice": 2, "cell": {"a": 4.138, "c": 7.351}, "sites": [["Nd", "2c", 0.25, 0.25, 0.3395], ["Mn", "2a", 0.75, 0.25, 0], ["Si", "2c", 0.25, 0.25, 0.7933]], "relaxed_in": "r²SCAN", "starting_structure": "a calculated one from the Materials Project"}, "ground_state": {"method": "r²SCAN", "program": "our DFT code", "energy_above_hull_meV_per_atom": 0, "magnetic_order_without_4f_moments": "ferrimagnetic"}, "notes_on_the_results": {"notes": ["With 2% less and more volume (steps of 0.02 in ln V), and the shape and atoms relaxed, in the same magnetic order, the pressure changes by +1.56 and −1.43 GPa, which is a bulk modulus of 74.9 GPa. Each 1% of volume changes a by 0.30% and c by 0.41%.", "The integral of the spin density's size, which is 1.58 μB per atom, changes by −1.16% when squeezed and by +1.08% when stretched, so d ln m/d ln V is 0.56. The net moment changes by −0.006 and +0.007 μB per formula unit."]}, "run_times": {"this_property": ["Our DFT code, r²SCAN relaxation in a fixed cell, 5 runs (12 atoms, 392 k-points, spin-polarised): from 28 s (1 step) to 55 s (4 steps) on 16 vCPUs (AMD EPYC), summing to 3.3 min."]}}